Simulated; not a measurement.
{"formula": "Zr4Nb2Al3C3", "space_group": "C2/c", "property": "electric field gradients and quadrupole couplings", "method": {"name": "r²SCAN", "program": "dft", "known_error": "In our tests on 74 crystals, 83 quadrupole couplings of various elements lay typically 10% from the measured ones, and within 25% four times in five, though small ones can be far off."}, "notes": ["The gradients are for atoms at rest. Vzz is the tensor's principal value of largest size. A coupling is the size of eQVzz/h, for the isotope's tabulated quadrupole moment Q (Stone, IAEA, INDC(NDS)-0833, 2021). A site's number counts its element's sites in the structure's order."], "caution": "Some of these results are doubtful; see the notes after them.", "values": {"sites": {"Zr1": {"Vzz_1e21_V_per_m2": 3.36, "asymmetry": 0.24, "isotope": "91Zr", "quadrupole_coupling_size_MHz": 14.3, "highest_NQR_line_MHz": 4.24}, "Zr2": {"Vzz_1e21_V_per_m2": 3.37, "asymmetry": 0.3, "isotope": "91Zr", "quadrupole_coupling_size_MHz": 14.3, "highest_NQR_line_MHz": 4.23}, "Nb": {"Vzz_1e21_V_per_m2": 3.34, "asymmetry": 0.38, "isotope": "93Nb", "quadrupole_coupling_size_MHz": 25.8, "highest_NQR_line_MHz": 4.25}, "Al1": {"Vzz_1e21_V_per_m2": -4.65, "asymmetry": 0.44, "Vzz_axis": "at 90° to its shortest bond (to Al)", "isotope": "27Al", "quadrupole_coupling_size_MHz": 16.5, "highest_NQR_line_MHz": 4.77}, "Al2": {"Vzz_1e21_V_per_m2": -4.61, "asymmetry": 0.42, "Vzz_axis": "at 89° to its shortest bond (to Al)", "isotope": "27Al", "quadrupole_coupling_size_MHz": 16.3, "highest_NQR_line_MHz": 4.75}, "C1": {"Vzz_1e21_V_per_m2": -0.4, "asymmetry": 0.95}, "C2": {"Vzz_1e21_V_per_m2": 0.28, "asymmetry": 0.47}}}, "structure": {"cell": {"a": 9.755, "b": 5.636, "c": 14.566, "beta": 102.92}, "sites": [["Zr", "8f", 0.1143, 0.0796, 0.0928], ["Zr", "8f", 0.2172, 0.0851, 0.4072], ["Nb", "8f", 0.0583, 0.4151, 0.9196], ["Al", "4e", 0, 0.8754, 0.25], ["Al", "8f", 0.1461, 0.437, 0.2491], ["C", "4c", 0.25, 0.25, 0], ["C", "8f", 0.0818, 0.2544, 0.5001]], "relaxed_in": "r²SCAN", "starting_structure": "a calculated one from the Open Quantum Materials Database"}, "ground_state": {"method": "r²SCAN", "program": "dft", "energy_above_hull_meV_per_atom": 28, "magnetic_order": "none"}, "notes_on_the_results": {"notes": ["By Löwdin's projections, Al1's p orbital along the axis of Vzz holds 1.01 electrons, and the two across it 0.67 each on average; Al2's p orbital along the axis of Vzz holds 1.01 electrons, and the two across it 0.67 each on average. These counts move charge from anions to cations, so they compare only between sites with like neighbours, and to about 0.03 electron. In our tests such counts followed large changes of a gradient, but not always those of about 10%.", "At Zr1, Zr2, Nb, C1 and C2, a coarser mesh of k-points may change the gradient by up to a quarter, or by 0.04 × 10²¹ V/m² where it is small.", "Where the asymmetry is near 1, Vzz's sign and axis say little."]}, "run_times": {"this_property": ["r²SCAN single point with electric field gradients, 2 runs (24 atoms): 22 s (243 k-points) and 35 s (540 k-points) on 16 vCPUs.", "r²SCAN single point (24 atoms, 243 k-points): 31 s on 16 vCPUs (AMD EPYC).", "Together these used 23 vCPU-minutes."]}}